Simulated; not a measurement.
{"formula": "SrBiO(BO3)", "space_group": "P2_1/c", "property": "large polarons", "method": {"name": "r²SCAN, by Fröhlich's model and Feynman's solution of it, from the band masses, the Born charges and the vibrations at Γ", "program": "dft", "known_error": "In our tests on six simple semiconductors and halides, the electrons' coupling lay within 20% of the value that follows from measurements in five (listed by Devreese, arXiv:cond-mat/0004497) and was half of it in CuCl (whose measured phonon we took from memory), and holes, edges of d or f bands and compounds of Pb, Bi or Po weren't tested."}, "notes": ["Spin–orbit coupling is left out. Where an edge is made of the levels of Bi, other than s levels, it can change that carrier's mass severalfold, and the other values change with the mass.", "Masses are in electron masses, at the polar phonons' energy from each band edge, and α is the Fröhlich coupling. The model leaves out short-range forces, which can trap a carrier whatever its α.", "Here k is in the reciprocal vectors of the cell that is given.", "The remaining notes are on the crystal's structure and ground state.", "With spin–orbit coupling a gap in r²SCAN is usually too narrow, so it needn't be nearer the real one than the gap without."], "values": {"electron_frohlich_coupling": 2.87, "electron_polaron_binding_meV": 155, "electron_polaron_mass_m_e": null, "hole_frohlich_coupling": null, "hole_polaron_binding_meV": null, "hole_polaron_mass_m_e": null, "mean_longitudinal_polar_phonon_meV": 52}, "structure": {"cell": {"a": 7.743, "b": 6.599, "c": 11.046, "beta": 134.41}, "sites": [["Sr", "4e", 0.0371, 0.0314, 0.3213], ["Bi", "4e", 0.3077, 0.0168, 0.145], ["B", "4e", 0.4856, 0.2487, 0.4684], ["O", "4e", 0.0184, 0.6431, 0.5949], ["O", "4e", 0.2814, 0.2366, 0.7942], ["O", "4e", 0.2882, 0.7066, 0.4682], ["O", "4e", 0.4568, 0.1866, 0.5716]], "relaxed_in": "r²SCAN", "starting_structure": "a guess, made by putting other elements into another crystal's structure, and relaxing or resizing it with learned potentials"}, "ground_state": {"method": "r²SCAN", "program": "dft", "energy_above_hull_meV_per_atom": 0, "magnetic_order": "none"}, "notes_on_the_results": {"notes": ["ε∞ is 3.81 and ε₀ is 15.5, and 1/ε∞ − 1/ε₀, as a mean over directions, is 0.198. The longitudinal polar modes that screen most lie between 31 and 155 meV. One mean stands for them only roughly.", "Electrons, at the zone-boundary point k = (0.5, 0, 0): the conductivity mass is 0.79, and α uses ⟨√m⟩² = 0.75. Summed over the polar modes, α is 2.87, and with a mean phonon of 52 meV the length √(ħ/2mω) is 9.9 Å. The polaron is bound by 155 meV, and its mass is 1.5. Another valley at a point near k = (0, 0.24, 0), 0.06 eV further from the gap, is left out. By another interpolation of the bands, summed over the whole zone with any other valleys, the conductivity mass is about 0.94 instead, so the polaron's mass counts as no value.", "Holes, at a point near k = (0, 0.33, 0): the conductivity mass is 2.3, and α uses ⟨√m⟩² = 3.6. Summed over the polar modes, α is 6.44, and with a mean phonon of 51 meV the length √(ħ/2mω) is 4.5 Å. The polaron is bound by 373 meV, and its mass is 53. With the band's anisotropy, the coupling adds to the polaron's mass, to first order, as α = 10.12 would in a round band. By direction and band, the masses run from about 1.1 to 25 or more, so one mass stands for them only roughly. The polaron's binding and mass are unsure, since so strongly coupled a carrier may well trap itself and hop, which a large polaron's model doesn't describe. None of these numbers for the holes counts as a value, since in some directions their band turns back short of the energy at which its mass is fitted, so that the fitted masses jump from one direction to the next.", "Each band within 0.12 eV of an edge is calculated out to 0.4 Å⁻¹ from it, and interpolated smoothly between the calculated directions. The conductivity mass is from the carriers' mean squared speed in those bands, by Boltzmann's weights. Their kT is set to two fifths of the phonons' energy, so that a parabolic band's current would be carried at that energy.", "For the coupling and the range of masses, a band is taken as a parabola in each direction, which understates α and the polaron's mass where it flattens further out. Where it doesn't reach the phonons' energy, the parabola is fitted where it comes nearest to that, and is rough. In the coupling, a split-off band counts by its Boltzmann factor at 300 K, or is left out if it's over 0.04 eV away and flat in some direction. A polaron's mass is the conductivity mass times the factor that Feynman's whole solution gives for the ellipsoid that best fits its band.", "The remaining notes are on the crystal's structure and ground state.", "Without spin–orbit coupling, a wide gap in r²SCAN of an oxide of Bi is typically within about 10% of the measured edge of absorption."]}, "run_times": {"this_property": ["r²SCAN DFPT Γ-point phonons, permittivity and Born charges with their ground state (28 atoms, 24 k-points, further k-points of its own for the field's response): 71 s on 16 vCPUs (AMD EPYC).", "r²SCAN single point with band energies, 2 runs (28 atoms, 24 k-points): 26 s (bands at 105 k-points) and 26 s (bands at 196 k-points) on 16 vCPUs (AMD EPYC).", "r²SCAN single point with band energies, 3 runs (28 atoms, 24 k-points): from 17 s (bands at 1 k-point) to 22 s (bands at 9 k-points) on 4 vCPUs (AMD EPYC), summing to 58 s.", "Together these used 37 vCPU-minutes."]}}